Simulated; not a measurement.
{"title": "The resistivity that dilute W adds to RhAl", "method": "Plane-wave PAW DFT in our DFT code, at 570 eV with a Fermi–Dirac smearing of 0.1 eV. In a small cell of 64 sites, r²SCAN relaxed each defect from one or more shaken starts with no symmetry, and the lowest end was searched for lower electronic and magnetic states in each functional but LAK, which is run without spin, and only where r²SCAN finds no moment. A moment that gains under 0.01 eV is dropped. That form, and up to two within 0.2 eV of it, were then relaxed with their symmetry held in a large cell of 216 sites at the crystal's own lattice, which chose between them. The resistivity is that of a lone defect in the infinite metal, to all orders in the large cell's self-consistent potential (on 4×4×4 k-points), and is averaged over its equivalent sites and orientations. One at.% is one defect for each 100 of the crystal's atoms. PBEsol, RPBE and LAK take the same structure, scaled to their own volume of the crystal. It's the cold, dilute limit, with no phonons, clusters or Kondo effect, and with no spin–orbit coupling unless that is named.", "our tests": "In our r²SCAN tests on about ten symmetric defects in six good metals, a denser mesh or a smearing of 0.04 eV changed the resistivity by at most 2%, and a cell of half the size by at most 4% (or 5% for one very weak scatterer). On 28 impurities' places, about twice as many fresh starts of the same kinds found nothing lower by more than about 0.01 eV, but other kinds of start often did. The functionals' spread is no bound on the error. Where H, B, C, N, O, F, P, S, Cl or Ar stands for a host atom, it was also searched from farther off that site. That found a lower form or pair at about one site in five, as their records say. Other guests had that search only in a few roomy hosts. About 600 of the searched sites also had a wider search in VASP, which led to a still lower form or pair at about 4% of them, so some of the rest probably have one too.", "lab check": "This method passed its lab check on elemental metals. The main method differed from the measured residual resistivities of 67 solutes and vacancies, in 12 elemental metals, by 30% on average, where our limit for passing is 35%. The 6 vacancies were off by a factor of 1.6 on average (5 too high), and the 12 solutes in cobalt by a factor of 1.6 on average (11 too low). The worst was a magnetic solute, too low by a factor of 4.9 in r²SCAN, but within a quarter in three other functionals. The main method differed from 6 less certain values, among them Ru's only two, by a factor of 2.3 on average. We found no measurement for Rh, Ir or a compound.", "host": {"formula": "RhAl", "structure": "CsCl type", "space group": "Pm-3m (221)", "a, b and c in r²SCAN, Å": [2.979, 2.979, 2.979]}, "defects": [{"defect": "W on the Rh site", "the added resistivity in the dilute limit, in µΩ·cm per at.%, as a mean over directions": {"r²SCAN": 16.2, "PBEsol": 15.3, "RPBE": 15.5, "LAK": 18.4}, "the methods' range, as % of their mean": 19, "that resistivity from the small cell, in r²SCAN": {"relaxed": 18.1, "with the host's atoms left on their sites": 19.8, "relaxed, with spin–orbit coupling": 19.3}, "the relaxed defect, in r²SCAN": {"nearest atoms' distances from it, Å (and those of their sites in the perfect crystal)": ["8 Al at 2.58 (2.58)", "6 Rh at 3.04 (2.98)"], "largest move of a host atom, Å": 0.06, "swelling of the crystal at a fixed number of sites, Å³, from the stress": 3.8, "Bader charge, e": -2.69, "host atoms' median Bader charges, e": {"Rh": -2.14, "Al": 2.15}}, "search": {"starts": 1}}, {"defect": "W on the Al site", "the added resistivity in the dilute limit, in µΩ·cm per at.%, as a mean over directions": {"r²SCAN": 34.1, "PBEsol": 33.7, "RPBE": 33.8, "LAK": 35.4}, "the methods' range, as % of their mean": 5, "that resistivity from the small cell, in r²SCAN": {"relaxed": 36.8, "with the host's atoms left on their sites": 38.3, "relaxed, with spin–orbit coupling": 38.5}, "the relaxed defect, in r²SCAN": {"nearest atoms' distances from it, Å (and those of their sites in the perfect crystal)": ["8 Rh at 2.59 (2.58)", "6 Al at 3.01 (2.98)"], "largest move of a host atom, Å": 0.03, "swelling of the crystal at a fixed number of sites, Å³, from the stress": 7.1, "Bader charge, e": 0.99, "host atoms' median Bader charges, e": {"Rh": -2.15, "Al": 2.14}}, "search": {"starts": 1}}], "where it sits": {"about": "Each place's energy over the lowest one's, in eV, with any host atom that it replaces returned to the crystal. Vibrations are left out, and this doesn't say how much dissolves. The energies depend on the host's chemical potentials, and are given at the two outer bounds, where one of its own point defects costs nothing. A compound that forms a second phase first can stop an eV or more short of either. A functional is left out if those defects lack it, or if in it they would form by themselves. A place that is lowest at both bounds is lowest at any composition, and otherwise these don't settle it. From the small cell to the large one, the difference between the host's two chemical potentials moves in r²SCAN by about 0.4 eV at the bound that is rich in Rh and 0.4 eV at the bound that is rich in Al, so these energies may not have converged.", "at the bound that is rich in Rh": {"on the Al site": {"r²SCAN": 0.0, "PBEsol": 0.0, "RPBE": 0.0}}, "at the bound that is rich in Al": {"on the Rh site": {"r²SCAN": 0.0, "PBEsol": 0.0, "RPBE": 0.0}, "on the Al site": {"r²SCAN": 2.33, "PBEsol": 2.3, "RPBE": 2.07}}, "halfway between those": {"on the Rh site": {"r²SCAN": 0.0, "PBEsol": 0.0, "RPBE": 0.0}, "on the Al site": {"r²SCAN": 0.7, "PBEsol": 0.46, "RPBE": 0.55}}}, "series": ["The resistivity of W in place of an atom in conductors for wiring", "The resistivity of foreign atoms on the Rh site of RhAl", "The resistivity of foreign atoms on the Al site of RhAl"], "structures, in r²SCAN": {"crystal": {"primitive vectors, Å": [[2.979, 0.0, 0.0], [0.0, 2.979, 0.0], [0.0, 0.0, 2.979]], "atoms, Å": ["Rh 0 0 0", "Al 1.4895 1.4895 1.4895"], "supercell, in primitive vectors": [[3, 3, 3], [-3, 3, -3], [-3, 3, 3]]}, "W on the Rh site": {"place in the crystal, Å": [0.0, 0.0, 0.0], "nearest atoms, from there": ["W 0 0 0", "Al 1.49 1.49 -1.49", "Al -1.49 -1.49 1.49", "Al 1.49 1.49 1.49", "Al 1.49 -1.49 1.49", "Al 1.49 -1.49 -1.49", "Al -1.49 -1.49 -1.49", "Al -1.49 1.49 -1.49", "Al -1.49 1.49 1.49", "Rh 0 0 3.04", "Rh 0 0 -3.04", "Rh 3.04 0 0", "Rh 0 3.04 0", "Rh 0 -3.04 0", "Rh -3.04 0 0", "Rh 2.992 -2.992 0", "Rh 0 2.992 -2.992", "Rh 2.992 0 2.992", "Rh 2.992 0 -2.992", "Rh 2.992 2.992 0", "Rh -2.992 2.992 0", "Rh -2.992 -2.992 0", "Rh -2.992 0 2.992", "Rh 0 2.992 2.992", "Rh 0 -2.992 2.992", "Rh 0 -2.992 -2.992", "Rh -2.992 0 -2.992"]}, "W on the Al site": {"place in the crystal, Å": [1.489, 1.489, 1.489], "nearest atoms, from there": ["W 0 0 0", "Rh -1.496 -1.496 1.496", "Rh 1.496 -1.496 1.496", "Rh 1.496 -1.496 -1.496", "Rh 1.496 1.496 -1.496", "Rh -1.496 -1.496 -1.496", "Rh -1.496 1.496 -1.496", "Rh -1.496 1.496 1.496", "Rh 1.496 1.496 1.496", "Al 0 0 3.012", "Al 0 0 -3.012", "Al 3.012 0 0", "Al 0 3.012 0", "Al 0 -3.012 0", "Al -3.012 0 0", "Al 2.99 -2.99 0", "Al 0 2.99 -2.99", "Al 2.99 0 2.99", "Al 2.99 0 -2.99", "Al 2.99 2.99 0", "Al -2.99 2.99 0", "Al -2.99 -2.99 0", "Al -2.99 0 2.99", "Al 0 2.99 2.99", "Al 0 -2.99 2.99", "Al 0 -2.99 -2.99", "Al -2.99 0 -2.99"]}}, "run_times": ["r²SCAN relaxation of the perfect crystal in our DFT code (2 atoms): 7 s on 8 vCPUs (AMD EPYC).", "r²SCAN relaxations from several starts, without symmetry, in our DFT code, 2 runs (64 atoms): 258 to 339 s each on 16 vCPUs (AMD EPYC).", "r²SCAN search for lower electronic states in our DFT code, 2 runs (64 atoms): 290 to 359 s each on 16 vCPUs (Intel Xeon 6975P-C).", "PBEsol stresses of the perfect crystal, for its volume, in our DFT code (2 atoms): 11 s on 8 vCPUs (AMD EPYC).", "PBEsol search for lower electronic states in our DFT code, 2 runs (64 atoms): 66 to 174 s each on 16 vCPUs (AMD EPYC).", "RPBE stresses of the perfect crystal, for its volume, in our DFT code (2 atoms): 11 s on 8 vCPUs (AMD EPYC).", "RPBE search for lower electronic states in our DFT code, 2 runs (64 atoms): 66 to 86 s each on 16 vCPUs (AMD EPYC).", "r²SCAN relaxation in our DFT code, 2 runs (216 atoms): 195 to 241 s each on 16 vCPUs (AMD EPYC, Intel Xeon).", "r²SCAN residual resistivity in our DFT code, 6 runs (64 to 216 atoms): 29 to 606 s each on 16 vCPUs (AMD EPYC, AMD EPYC 9755, AMD EPYC 9R45, Intel Xeon, Intel Xeon 6975P-C).", "PBEsol residual resistivity in our DFT code, 2 runs (216 atoms): 326 s each on 16 vCPUs (AMD EPYC, Intel Xeon).", "RPBE residual resistivity in our DFT code, 2 runs (216 atoms): 193 to 365 s each on 16 vCPUs (AMD EPYC, Intel Xeon 6975P-C).", "LAK stresses of the perfect crystal, for its volume, in our DFT code (2 atoms): 11 s on 8 vCPUs (AMD EPYC).", "LAK residual resistivity in our DFT code, 2 runs (216 atoms): 189 to 274 s each on 16 vCPUs (AMD EPYC).", "r²SCAN+SOC residual resistivity in our DFT code, 2 runs (64 atoms): 255 s each on 16 vCPUs (Intel Xeon, Intel Xeon 6975P-C).", "r²SCAN single point on the perfect supercell in our DFT code, 2 runs (64 to 216 atoms): 6 to 29 s each on 16 vCPUs (AMD EPYC).", "PBEsol single point on the perfect supercell in our DFT code (216 atoms): 36 s on 16 vCPUs (AMD EPYC).", "RPBE single point on the perfect supercell in our DFT code (216 atoms): 29 s on 16 vCPUs (AMD EPYC).", "r²SCAN stresses of the perfect crystal, for its volume, in our DFT code (2 atoms): 8 s on 8 vCPUs (AMD EPYC)."]}